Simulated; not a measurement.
{"formula": "Cs2WO4", "space_group": "Pnma", "property": "relaxed structure and formation energy", "method": {"name": "r²SCAN", "program": "dft", "known_error": "On oxides and halides in our tests, it missed measured formation enthalpies by 0.07 eV per atom and volumes by 1% on average. Its competing phases and elements may have used one too. Put on one zero, their energies agreed within 0.13 meV per atom in nine of ten, but about one magnetic run in fifty ended in another state."}, "notes": ["A learned potential took the relaxation's first steps, and DFT finished it. No distortion of lower symmetry was looked for, except any that an order of spins or orbitals brings, so the crystal may be unstable against one.", "The values with spin–orbit coupling rest on a further run, with no atom moved. All the others leave it out.", "The hull is built from a list of measured and predicted phases of these elements, in the same method. Most of those were relaxed by a learned potential and then loosely by DFT, which in a few left the potential's cell as it was.", "In our tests the cohesive energies of 22 transition metals missed by 0.4 eV per atom on average, and a compound carries its elements' errors in proportion.", "A label such as Cs1 counts that element's sites, in the structure's order.", "The formation energy is relative to bcc Cs, bcc W and O₂ molecules.", "In a wide-gap oxide of Ti, V, Nb, Ta, Mo or W, the gap in r²SCAN is typically 0 to 15% below the measured edge of absorption, by our tests."], "structure": {"cell": {"a": 8.555, "b": 6.575, "c": 11.686}, "sites": [["Cs", "4c", 0.0084, 0.25, 0.208], ["Cs", "4c", 0.3298, 0.25, 0.9163], ["W", "4c", 0.2767, 0.25, 0.5784], ["O", "4c", 0.2056, 0.25, 0.4348], ["O", "4c", 0.4845, 0.25, 0.5792], ["O", "8d", 0.2056, 0.0281, 0.6489]], "relaxed_in": "r²SCAN", "before_relaxation": {"source": "a calculated one from the Materials Project", "space_group": "Pnma", "cell": {"a": 8.559, "b": 6.577, "c": 11.663}, "sites": [["Cs", "4c", 0.0096, 0.25, 0.2072], ["Cs", "4c", 0.3298, 0.25, 0.9173], ["W", "4c", 0.2751, 0.25, 0.5793], ["O", "4c", 0.2046, 0.25, 0.4344], ["O", "4c", 0.4839, 0.25, 0.5812], ["O", "8d", 0.203, 0.0269, 0.6499]]}}, "values": {"formation_energy_eV_per_atom": -2.377, "energy_above_hull_meV_per_atom": 0, "cohesive_energy_eV_per_atom": 5.33, "band_gap_eV": 5.53, "gap_is_direct": true, "least_direct_gap_eV": 5.53, "density_g_per_cm3": 5.19, "volume_Å3_per_atom": 23.47, "magnetic_order": "none", "formation_energy_with_spin_orbit_eV_per_atom": -2.37, "band_gap_with_spin_orbit_eV": 5.53, "least_direct_gap_with_spin_orbit_eV": 5.53, "dimensions_of_bonding": 3, "is_polar": false, "nearest_neighbours_Å": {"W–O": 1.78, "Cs–O": 2.95}, "neighbours": {"Cs1": "9 O at 3.08 to 3.62 Å", "Cs2": "10 O at 2.95 to 3.66 Å [1 more O at 4.16 Å]", "W": "4 O (3 at 1.78 and 1 at 1.79 Å) [WO₄ tetrahedron]", "O1": "1 W at 1.79 Å and 5 Cs at 3.08 to 3.66 Å", "O2": "1 W at 1.78 Å and 4 Cs (1 at 2.95, 1 at 3.36 and 2 at 3.62 Å)", "O3": "1 W at 1.78 Å and 5 Cs at 3.08 to 3.61 Å"}, "shortest_distances_of_other_pairs_Å": {"Cs–W": 3.82}, "lowest_mixture_of_other_formulas": [{"formula": "Cs2W2O7", "space_group": "P2_1/c", "share_of_atoms": 0.524, "formation_energy_eV_per_atom": -2.382, "structure_is_by_analogy": true}, {"formula": "Cs4WO5", "space_group": "P-1", "share_of_atoms": 0.476, "formation_energy_eV_per_atom": -2.079, "structure_is_by_analogy": true}], "energy_above_that_mixture_meV_per_atom": -139}, "notes_on_the_results": {"notes": ["Another structure of this formula, one from the Materials Project in space group C2/m, lies 1 meV per atom above the crystal, which counts as a tie, and has nearly the same volume.", "The relaxed crystal is itself among the listed phases, one from the Materials Project, and the Materials Project or the COD lists a sample in its space group.", "No moments survive from a start with parallel spins.", "The band gap is direct, at Γ."]}, "run_times": {"relaxation_and_ground_state": ["The learned potential PET-MAD, first guess at the structure, which DFT may not use (28 atoms): 12 s on 4 vCPUs (AMD EPYC).", "r²SCAN single point, 2 runs (28 atoms): 20 s (12 k-points) and 44 s (18 k-points, spin-polarised) on 4 vCPUs (AMD EPYC).", "r²SCAN single point (28 atoms, 72 k-points): 28 s on 16 vCPUs (Intel Xeon).", "r²SCAN relaxation (28 atoms, 18 k-points, 5 steps): 14 s on 16 vCPUs (AMD EPYC).", "r²SCAN single point with band energies, 2 runs (28 atoms, 18 k-points): 16 s (bands at 38 k-points) and 22 s (bands at 12 k-points) on 16 vCPUs.", "r²SCAN+SOC single point with band energies (28 atoms, 12 k-points, bands at 11 k-points): 32 s on 16 vCPUs (AMD EPYC).", "Together these used 35 vCPU-minutes."]}}